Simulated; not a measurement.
{"formula": "MgZn2Se3", "space_group": "Cc", "property": "self-trapping of a carrier as a small polaron", "of": {"carrier": "hole"}, "method": {"name": "r²SCAN supercell at one k-point, searched from several distortions in PBEsol, with the carrier's self-interaction avoided by taking its energy from an orbital of the distorted, neutral cell and its forces from a run with a twentieth of it, and corrected for the cell's size", "program": "VASP 6.6.1, with our DFT code for the permittivities, and pydefect 0.10.1 for the correction", "known_error": "In 34 cases in oxides and halides, of which only three were free holes, it agreed with measurement on whether a carrier traps itself."}, "notes": ["Only a few of the crystal's bonds and sites were distorted, so a trap elsewhere isn't ruled out.", "The remaining notes are on the crystal's structure and ground state.", "The gap in r²SCAN is typically 20 to 30% too narrow, by our tests."], "caution": "Some of these results are doubtful; see the notes after them.", "structure": {"cell": {"a": 7.051, "b": 12.238, "c": 7.042, "beta": 109.34}, "sites": [["Mg", "4a", 0, 0.0856, 0], ["Zn", "4a", 0.0007, 0.2527, 0.5005], ["Zn", "4a", 0.0019, 0.4172, 0.0005], ["Se", "4a", 0.37, 0.411, 0.1162], ["Se", "4a", 0.3714, 0.2432, 0.629], ["Se", "4a", 0.3861, 0.0824, 0.1296]], "relaxed_in": "r²SCAN", "starting_structure": "a calculated one from the Alexandria database"}, "values": {"trapping_energy_eV": 0.0}, "ground_state": {"method": "r²SCAN", "program": "our DFT code", "energy_above_hull_meV_per_atom": 13, "magnetic_order": "none"}, "notes_on_the_results": {"notes": ["The supercell has 48 atoms, and its images lie 10.8 Å apart. In that cell, at one mean-value k-point, away from Γ, VASP relaxed five starting distortions with PBEsol, in which none bound the hole, and then the likeliest of them with r²SCAN. In r²SCAN, at that k-point, the undistorted cell's highest filled orbital is 81% on Se and 17% on Zn, counting only what lies within spheres about the atoms.", "No self-trapped hole was found. Held on a pair of Se that were 4.04 Å apart, it costs 0.48 eV more than a free hole at the valence-band top, and is on the verge of spreading out. So the trapping energy is given as 0. A large polaron, wider than the cell, isn't ruled out.", "A starting distortion around a single atom was calculated for Se, and for no other element. The valence-band top is mixed with Zn's 3d levels, which r²SCAN puts too high. That favours a free hole, so a hole that would trap itself may have been missed."]}, "run_times": {"this_property": ["Our DFT code, r²SCAN single point (12 atoms, 36 k-points): 13 s on 4 vCPUs (AMD EPYC).", "Our DFT code, r²SCAN DFPT Γ-point phonons, permittivity and Born charges with their ground state (12 atoms, 60 k-points, 5×5×5 k-mesh for the density and further k-points of its own for the field's response): 1.8 min on 16 vCPUs (AMD EPYC).", "pydefect, finite-size charge corrections: 5 s on 4 vCPUs (AMD EPYC)."]}}